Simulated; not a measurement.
{"formula": "SnRuIrO6", "space_group": "P4_2nm", "property": "a calculation that gave no result", "of": {"calculation": "magnetocrystalline anisotropy", "settings": {"functional": "r2SCAN", "self-consistent": true}}, "method": {"name": "magnetocrystalline anisotropy, for the crystal as relaxed in r²SCAN", "program": "dft"}, "notes": ["The remaining notes are on the crystal's structure and ground state.", "The magnetic orders were compared without spin–orbit coupling, which is strong on Ru and Ir, and can change which is lowest.", "r²SCAN can choose the wrong magnetic order, or give one to a crystal that really has none."], "caution": "The crystal's structure or ground state is in some doubt; see the notes after the results.", "structure": {"cell": {"a": 4.582, "c": 9.546}, "sites": [["Sn", "2a", 0, 0, 0], ["Ru", "2a", 0, 0, 0.3319], ["Ir", "2a", 0, 0, 0.6683], ["O", "4c", 0.1855, 0.1855, 0.4994], ["O", "4c", 0.1971, 0.1971, 0.1702], ["O", "4c", 0.1971, 0.1971, 0.8305]], "relaxed_in": "r²SCAN", "starting_structure": "a calculated one from the Alexandria database"}, "ground_state": {"method": "r²SCAN", "program": "dft", "energy_above_hull_meV_per_atom": 66, "magnetic_order": "ferrimagnetic", "kind_of_order_is_decided_in_this_method": false}, "notes_on_the_results": {"notes": ["The anisotropy is not settled, since in a self-consistent run the spins cant by 29°, so that the order is no longer collinear. The finest k-mesh has 72 points, with a smearing of 0.05 eV.", "The remaining notes are on the crystal's structure and ground state.", "The magnetic order is undecided, since the lowest states are too close to rank with confidence.", "Without a U, the gap in r²SCAN of a compound with moments on an open d shell can be several times too narrow."]}, "run_times": {"this_calculation": ["r²SCAN single point with force-theorem magnetic anisotropy, stopped by an error (18 atoms, 72 k-points, spin-polarised): 38 s on 16 vCPUs (Intel Xeon).", "r²SCAN single point (18 atoms, 72 k-points, spin-polarised): 84 s on 4 vCPUs (Intel Xeon).", "pymatgen, Ewald sums of magnetic dipoles: 1 s on 4 vCPUs (AMD EPYC).", "r²SCAN+SOC single point, 4 runs (18 atoms, 72 k-points): 55 s to 12 min each on 16 vCPUs, summing to 17 min.", "Together these used 4.7 vCPU-hours."]}}